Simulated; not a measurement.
{"formula": "Cu5(SeO3)4Cl2", "space_group": "P2_1/c", "property": "magnetic ordering temperature, exchange couplings and magnons", "method": {"name": "r²SCAN+U (U = 3 eV on Cu) fit to collinear orders' energies, with a classical Monte Carlo", "program": "The DFT code and UppASD 6.0.2", "known_error": "Our tests had too few crystals with such spins to give its error."}, "notes": ["The couplings are from the energies of collinear orders, with the relaxed crystal held. 56 runs were made, in cells of up to 92 atoms. The k-meshes have 8 to 18 points.", "The magnons are from linear spin-wave theory without anisotropy.", "Without a U, this fit gave KCuF₃ five times its measured temperature, so with spins on Cu its temperatures may be far too high.", "The Curie–Weiss temperature is much rougher than an ordering temperature, and can have the wrong sign where couplings compete.", "A coupling's neighbours are the number of such pairs that an atom of its first site has, on average.", "With the same couplings, quantum spins S would have mean-field and Curie–Weiss temperatures (S + 1)/S times as large as these classical ones.", "With a U the couplings and magnons may still be too strong. Classical spins order too low, which can hide that in the temperature.", "An element's sites are numbered as they come in the structure.", "The remaining notes are on the crystal's structure and ground state.", "In our tests on ten oxides and oxychlorides of divalent Cu, the gap in r²SCAN with a U missed measured ones by 0.4 eV on average, and was from 1.0 too narrow to 0.4 too wide.", "r²SCAN+U can choose the wrong magnetic order, or give one to a crystal that really has none."], "structure": {"cell": {"a": 10.939, "b": 8.323, "c": 7.563, "beta": 90.82}, "sites": [["Cu", "2a", 0, 0, 0], ["Cu", "4e", 0.1324, 0.1283, 0.6587], ["Cu", "4e", 0.3584, 0.5034, 0.9234], ["Se", "4e", 0.1214, 0.6867, 0.8347], ["Se", "4e", 0.3197, 0.0962, 0.0054], ["Cl", "4e", 0.4632, 0.6188, 0.1578], ["O", "4e", 0.002, 0.7335, 0.4593], ["O", "4e", 0.0223, 0.5358, 0.7607], ["O", "4e", 0.1974, 0.0339, 0.8817], ["O", "4e", 0.2, 0.5933, 0.9998], ["O", "4e", 0.2809, 0.2114, 0.5652], ["O", "4e", 0.2851, 0.511, 0.689]], "relaxed_in": "r²SCAN+U (U = 3 eV on Cu)", "starting_structure": "a measured one from the Crystallography Open Database"}, "values": {"neel_temperature_K": 43, "mean_field_temperature_K": 84, "curie_weiss_temperature_K": -44, "model_keeps_the_order": true, "magnon_bandwidth_meV": 59, "fastest_magnon_speed_km_per_s": 11, "slowest_magnon_speed_km_per_s": 3.8, "mean_spins_with_what_they_induce_μB": {"Cu1": 1.0, "Cu2": 1.0, "Cu3": 1.0}, "chief_couplings": [{"pair": "Cu1–Cu2", "distance_Å": 3.16, "neighbours": 2, "spins": "parallel", "J_meV": 2.63}, {"pair": "Cu1–Cu2", "distance_Å": 3.61, "neighbours": 2, "spins": "opposed", "J_meV": -7.89}, {"pair": "Cu2–Cu3", "distance_Å": 3.26, "neighbours": 1, "spins": "opposed", "J_meV": -0.15}, {"pair": "Cu2–Cu3", "distance_Å": 4.44, "neighbours": 1, "spins": "parallel", "J_meV": -0.7}, {"pair": "Cu2–Cu3", "distance_Å": 5.49, "neighbours": 1, "spins": "opposed", "J_meV": -2.02}, {"pair": "Cu2–Cu3", "distance_Å": 5.71, "neighbours": 1, "spins": "opposed", "J_meV": 0.1}, {"pair": "Cu2–Cu3", "distance_Å": 6.35, "neighbours": 1, "spins": "opposed", "J_meV": -5.7}, {"pair": "Cu2–Cu3", "distance_Å": 6.87, "neighbours": 1, "spins": "parallel", "J_meV": 0.04}, {"pair": "Cu2–Cu3", "distance_Å": 7.06, "neighbours": 1, "spins": "parallel", "J_meV": 0.06}, {"pair": "Cu3–Cu3", "distance_Å": 3.29, "neighbours": 1, "spins": "parallel", "J_meV": 5.77}, {"pair": "Cu3–Cu3", "distance_Å": 5.58, "neighbours": 2, "spins": "opposed", "J_meV": 0.06}, {"pair": "Cu3–Cu3", "distance_Å": 5.83, "neighbours": 2, "spins": "opposed", "J_meV": 0.08}, {"pair": "Cu2–Cu2", "distance_Å": 4.3, "neighbours": 1, "spins": "parallel", "J_meV": 0.13}, {"pair": "Cu2–Cu2", "distance_Å": 5.27, "neighbours": 2, "spins": "opposed", "J_meV": 0.23}, {"pair": "Cu1–Cu3", "distance_Å": 5.03, "neighbours": 2, "spins": "opposed", "J_meV": -0.48}, {"pair": "Cu1–Cu3", "distance_Å": 5.73, "neighbours": 2, "spins": "parallel", "J_meV": -0.81}, {"pair": "Cu1–Cu3", "distance_Å": 5.77, "neighbours": 2, "spins": "parallel", "J_meV": -0.07}, {"pair": "Cu1–Cu1", "distance_Å": 5.62, "neighbours": 4, "spins": "opposed", "J_meV": -2.61}]}, "ground_state": {"method": "r²SCAN+U", "program": "dft", "energy_above_hull_meV_per_atom": 0, "magnetic_order": "antiferromagnetic"}, "notes_on_the_results": {"notes": ["They are fitted to E = −Σ J e·e over pairs of unit vectors, so a positive J favours parallel spins. There are 31 couplings, out to 7.3 Å, which take in those of longer bonds. Of the couplings, 13 are too small to tell from none, and taken as none. The fit misses the energies by 0.03 meV per spin, where those energies span 16 meV per spin.", "All of one atom's couplings add up to: Cu1 +30.7, Cu2 +17.4, Cu3 +12.3 meV. In such a sum each counts as positive where it favours this order. In the model, parallel spins lie 15 meV per spin above this order, with the structure held.", "In the model this order is stable against every small turn, so no spiral, canting or other order lies lower."]}, "run_times": {"this_property": ["r²SCAN+U single point, 56 runs (spin-polarised): from 13 s (46 atoms, 18 k-points) to 2.8 min (92 atoms, 12 k-points) on 16 vCPUs, summing to 62 min.", "UppASD, classical Heisenberg Monte Carlo temperature scan with the model's ground state and spin waves (10 spins and 68 couplings per cell, supercells of some thousands of spins): 19 s on 16 vCPUs (Intel Xeon).", "Together these used 17 vCPU-hours."]}}